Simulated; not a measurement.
{"formula": "ScW4O12", "space_group": "C2/m", "property": "orbital make-up of the electronic states", "method": {"name": "r²SCAN+U (U = 3 eV on W), with Löwdin's projections of the states", "program": "our DFT code", "known_error": "In our tests on eleven compounds of Cr to Ni, VASP's U, which acts on other orbitals than our DFT code's, gave the d states 1 to 9 points more of the valence edge, in one made the lowest empty state another band's, and moved the d states' centre up by up to 0.4 eV and the anion's p down by up to 0.6 in the five where those were compared, while another choice of orbitals often changes a share by 10 to 60% of itself."}, "notes": ["Our DFT code projects the states on free atoms' orbitals, made orthogonal by Löwdin's method, and our own script averages over energy, so counts and shares are approximate.", "A shell's centre is the mean energy of the middle 80% of its filled states, over all its element's atoms, and its marks are the means around their 10% and 90% points. Its count includes its share of the bonds, so a formally empty shell has one too.", "What a shell has below the lowest energy that is counted, as in the 2s bands of N, O and F, is left out, so its count can be short.", "Energies are from the Fermi level, and states are counted down to −12 eV. A shell may have gaps between its marks, so its centre is a mean and needn't be a level. Weight in a distant band can pull a mark far out, and the centre too.", "The U lowers the filled states of the shell that it acts on and raises the empty ones, so these figures depend on its size.", "Densities of states are of both spins, and are converged to about 5%, except beside narrow peaks and in dips. Those at the Fermi level are averaged over about 0.1 eV, so beside a steep edge they take in its tail.", "The rest of the states lies in shells that aren't named, such as most elements' outer s, or in no orbital, as between the atoms. Most metals' empty p shells aren't projected on, so their neighbours' counts and shares take in part of that weight.", "The d shell of Sc is wide enough to take in part of the neighbours' states, so its weight in the filled states and at the Fermi level can be too high.", "These states are calculated without spin–orbit coupling, which would split W 5d.", "The remaining notes are on the crystal's structure and ground state.", "The magnetic orders were compared without spin–orbit coupling, which is strong on W, and can change which is lowest.", "r²SCAN+U can choose the wrong magnetic order, or give one to a crystal that really has none.", "A U can give moments to a compound with one d electron that really has none, as it does the metal SrVO₃, and VO₂, whose ions really pair."], "caution": "The crystal's structure or ground state is in some doubt; see the notes after the results.", "values": {"filled_shells": {"Sc 3d": {"electrons_per_atom": 1.1, "centre_eV": -5.68, "lower_mark_eV": -8.0, "upper_mark_eV": -2.8}, "W 5d": {"electrons_per_atom": 3.2, "centre_eV": -6.16, "lower_mark_eV": -8.8, "upper_mark_eV": -1.0}, "O 2p": {"electrons_per_atom": 4.9, "centre_eV": -5.45, "lower_mark_eV": -8.3, "upper_mark_eV": -3.4}}, "states_at_the_fermi_level_per_eV_per_atom": 0.099, "mean_states_per_eV_per_atom_in_ranges_from_the_fermi_level": {"−1.5 to 0 eV": 0.12, "−0.3 to 0 eV": 0.09, "0 to 0.3 eV": 0.14, "0 to 1.5 eV": 0.35}, "shares_at_the_fermi_level_percent": {"W 5d": 79, "O 2p": 19, "Sc 3d": 1, "the rest": 2}, "states_at_the_fermi_level_per_eV_per_atom_of_its_element": {"Sc 3d": 0.011, "W 5d": 0.33, "O 2p": 0.026}}, "structure": {"cell": {"a": 10.515, "b": 7.628, "c": 7.315, "beta": 133.89}, "sites": [["Sc", "2a", 0, 0, 0], ["W", "4e", 0.25, 0.25, 0], ["W", "4f", 0.25, 0.25, 0.5], ["O", "4i", 0.2211, 0, 0.4046], ["O", "4i", 0.2367, 0, 0.045], ["O", "8j", 0.0059, 0.2532, 0.8188], ["O", "8j", 0.1985, 0.2057, 0.6981]], "relaxed_in": "r²SCAN+U (U = 3 eV on W)", "starting_structure": "a calculated one from the Alexandria database"}, "ground_state": {"method": "r²SCAN+U", "program": "our DFT code", "energy_above_hull_meV_per_atom": 81, "magnetic_order": "antiferromagnetic"}, "notes_on_the_results": {"notes": ["Within 1.5 eV of the Fermi level the density of states, per eV and atom and averaged over about 0.1 eV, is highest (0.65) at +1.40 eV. Within 1.5 eV of the Fermi level it is lowest (0.053) at the lower end of that range.", "The remaining notes are on the crystal's structure and ground state.", "Against the structure on which the magnetic orders were first compared, the lowest one's relaxation shifts atoms by up to 0.09 Å.", "The electrons with a U may settle in several states, and this is the lowest that a search found in this cell.", "The crystal comes out as a metal with its U, which suits insulators: a U favours moments, and an order of charges or orbitals that would open a gap can be missed."]}, "run_times": {"this_property": ["Our DFT code, r²SCAN+U single point with density of states (34 atoms, 5×5×5 k-mesh, 9×9×9 k-mesh for the density of states, spin-polarised): 4.3 min on 16 vCPUs (Intel Xeon)."]}}